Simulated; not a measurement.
{"formula": "Co3Ni", "space_group": "P6_3/mmc", "property": "Raman spectrum", "method": {"name": "harmonic modes at Γ, from force constants by displacements in r²SCAN", "program": "The DFT code, with our own scripts for the modes and their symmetries", "known_error": "In our tests on 8 metals, half of 23 measured Raman lines were met within 2.1%, but three were 13 to 15% off."}, "notes": ["The lines' areas aren't calculated.", "Scattering by magnons is left out.", "The k-points can move a metal's low modes far: in our tests a denser mesh raised one by half in one metal, and made a large imaginary one real in another.", "The remaining notes are on the crystal's structure and ground state.", "r²SCAN can give a metal moments that are too large, or that the real one lacks, and can choose the wrong order."], "caution": "Some of these results are doubtful; see the notes after them.", "structure": {"cell": {"a": 4.948, "c": 3.999}, "sites": [["Co", "6h", 0.835, 0.67, 0.25], ["Ni", "2c", "1/3", "2/3", 0.25]], "relaxed_in": "r²SCAN", "starting_structure": "a calculated one from the Materials Project"}, "values": {"lines_allowed_by_symmetry": 5, "strongest_line_cm-1": null, "strongest_line_percent_of_area": null, "strongest_line_efficiency_1e-9_per_cm_per_sr": null, "total_efficiency_1e-9_per_cm_per_sr": null, "lines": [{"frequency_cm-1": 131, "symmetry": "E2g", "kinetic_energy_and_motion": "Co 71%, Ni 29%"}, {"frequency_cm-1": 169, "symmetry": "E2g", "kinetic_energy_and_motion": "Co 72%, Ni 28%"}, {"frequency_cm-1": 187, "symmetry": "E1g", "kinetic_energy_and_motion": "Co 100%"}, {"frequency_cm-1": 265, "symmetry": "A1g", "kinetic_energy_and_motion": "Co 100%"}, {"frequency_cm-1": 296, "symmetry": "E2g", "kinetic_energy_and_motion": "Co 58%, Ni 42%"}], "optical_modes_by_where_symmetry_allows_them": {"Raman": "A1g + E1g + 3E2g", "infrared": "A2u + 2E1u", "neither Raman nor infrared": "A2g + 2B1g + B1u + B2u + E2u"}}, "ground_state": {"method": "r²SCAN", "program": "dft", "energy_above_hull_meV_per_atom": 0, "magnetic_order": "ferromagnetic"}, "notes_on_the_results": {"notes": ["In r²SCAN the crystal has no gap, so any laser would be in resonance.", "A separate calculation of its harmonic spectrum, by frozen waves, found no imaginary mode at its own wavevectors."]}, "run_times": {"this_property": ["r²SCAN finite-difference Γ-point phonons with their ground state (8 atoms, 1,300 k-points, spin-polarised): 3.5 min on 16 vCPUs (AMD EPYC)."]}}